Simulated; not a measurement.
{"title": "On β-Si₃N₄(0001) with 6.0 F and 6.0 NH per nm², In(CH₃)₃ hands one CH₃ to one Si atom, and leaves with one of the surface's halogen atoms", "sort": "barrier of a ligand exchange", "process": "A model of a step in thermal atomic layer etching. Materials and reagents are varied systematically, so this pair needn't be a known or workable etch.", "equation": "F* + In(CH₃)₃ → CH₃* + InF(CH₃)₂", "notation": "A star marks what is bound to the surface. Each gas is the one written molecule, though some would condense or form dimers, as those of Al and Ga do strongly.", "surface": "β-Si₃N₄(0001) with 6.0 F and 6.0 NH per nm². The reacting atom is one of the top Si atoms, chosen for its bonds to F. It starts with 3 N and 1 F as neighbours, of which 1 F is terminal. Only paths that hand the ligand to that atom were searched.", "series": [{"series": "On fluorides and fluorinated surfaces, In(CH₃)₃ hands one CH₃ to a metal atom, and leaves with one of the surface's halogen atoms", "what_changes": "the surface", "here": "β-Si₃N₄(0001) with 6.0 F and 6.0 NH per nm²"}, {"series": "On β-Si₃N₄(0001) with 6.0 F and 6.0 NH per nm², a reagent hands one CH₃ to one Si atom, and leaves with one of the surface's halogen atoms", "what_changes": "the reagent", "here": "In(CH₃)₃"}, {"series": "On β-Si₃N₄(0001) with 6.0 F and 6.0 NH per nm², M(CH₃)₃ hands one CH₃ to one Si atom, and leaves with one of the surface's halogen atoms", "what_changes": "the central atom M", "here": "In"}], "method": {"slab": "The slab was cut from the bulk crystal, with five atomic planes. Its lowest layers are held at the bulk's places, and their cut bonds are capped with H. Its top was annealed with the learned potential PET-MAD-S 1.6, and r²SCAN+rVV10 then chose among several forms. For this record DFT relaxed all but the 60 held atoms of the slab's 141 (Si₄₅N₆₀H₂₇F₉), in a periodic cell of 13.16 by 13.16 Å at 120° (1.50 nm²) that is 25 Å high.", "dft": "Plane-wave PAW DFT, with a cutoff of 570 eV (around which the plane waves fade out), the Γ point alone, Gaussian smearing of 0.02 eV and a dipole correction. Each gas is one molecule in a box, at the same cutoff. Structures were converged on r²SCAN+rVV10's own forces, to 0.03 eV/Å unless a doubt says otherwise, by our optimiser, in which a learned potential only chooses the next point. Each energy is then a single point with a search for lower electronic states, magnetic ones included. The values in HSE06-D3(BJ), rev-vdW-DF2, RPBE and ωB97M-V are such single points on r²SCAN+rVV10's structures, and not those methods' own minima or saddles. RPBE has no dispersion term, so can put a state that dispersion binds, as it does a large adsorbed molecule, far too high. The values on a finer k-mesh are single points on the same structures.", "search": "Paths were searched with the potential PET-MAD (PET-MAD-S 1.6, learned from r²SCAN without spin), with D3(BJ) added. From 3 choices of reacting atoms it relaxed 217 poses with the bonds half made, tried to climb from 29 of them to saddles, and drove the bonds from 20 other starts, and found 17 paths, repeats included. 2 of the lowest paths were then tried in DFT. The record gives one that runs downhill from the gas if there is one, and otherwise the lowest, preferring those without side reactions. Each saddle has a negative curvature in DFT, and was followed down on both sides. A lower path, or another reaction altogether, may exist. Any barrier between the gas and the path's start wasn't searched for in DFT. Where a path's products lie above its saddle, it was ranked mostly by their energy in the potential. The potential also searched for deeper bound states, from about 30 starts in which the ligand had already passed. By the potential, none was deep enough for its rise to the products to exceed the path's largest.", "clusters": "A value “on a cluster” is the slab's in ωB97M-V, plus the named method's less ωB97M-V's on C3H15FInN3Si, which is cut from each structure around the reacting atoms, with H on its 5 cut bonds. A gas is its own cluster. Those runs are the DFT code's, all-electron and scalar-relativistic, with the functionals in x2c-TZVPPall with added diffuse functions, and with no counterpoise correction. CCSD(T) is on restricted Hartree–Fock orbitals, with a frozen core and frozen natural orbitals, in x2c-TZVPPall, and MP2 adds the step to x2c-QZVPPall with diffuse functions, without extrapolating. Whatever the cluster leaves out, such as most of a molecule's binding by dispersion, stays the hybrid's. As a test of the cut, the change from r²SCAN+rVV10 to ωB97M-V in the barrier differs by 0.03 eV between cluster and slab, or 2% of that value.", "zero_point_terms": "They are harmonic, from the vibrations of 19 atoms at and around the reacting bonds, with all the others held.", "warnings": "The optimiser's points go through the program's interface for dynamics, which can warn of a trajectory's energy whenever the search jumps to an unrelated structure. A real change of electronic state at a given structure shows against its single point, and is then listed as a doubt."}, "known_errors": ["This sort missed our check against the temperatures at which chlorosilanes begin to exchange Cl for F on fluoride powders, which tests only an order. Over 14 cases, the path's highest point over the free reagent in r²SCAN+rVV10 put 16 of 22 like pairs (73%) in the measured order, where the mark was 75% and chance gives 50%. No other reagent or sort of surface was tested. Si(CH₃)₄, which doesn't react, lay above SiCl₄ on 5 of the 5 fluorides that have both values, where the mark was 5 of 6. No single step's measured barrier was found.", "A search with twice the effort and another seed led DFT to a highest saddle or a product over 0.1 eV lower in 8 of 28 repeated cases (by up to 1.19 eV), and to another sort of outcome in 3. On bare oxides alone, it found a lower one in 4 of 7. A finer k-mesh changed 14 cases' energies by 0.003 eV on average (0.4% of their mean size), and by at most 0.01.", "Molecules and crystals passed our check of the changes between like cases, against measured or tabulated enthalpies, which include the vibrations that these energies lack. r²SCAN+rVV10's mean errors, with their shares of the enthalpies' mean size, were 0.17 eV (5%) for 19 sublimations of halides, 0.10 eV (9%) for 13 gaseous dimers and adducts, 0.31 eV (33%) for 9 gas reactions that each exchange two to four F for Cl (half of it from InF₃ alone) and 0.33 eV (35%) for 4 reactions that form gaseous acetylacetonates. In the first two groups its values mostly lie above the enthalpies. On r²SCAN+rVV10's structures the four shares were 4, 8, 50 and 52% in HSE06-D3(BJ); 11, 10, 39 and 46% in rev-vdW-DF2; 43, 42, 41 and 53% in RPBE; 4, 5, 35 and 24% in ωB97M-V.", "Energies are electronic ones, extrapolated to no smearing, with no zero-point, thermal or entropy terms and no spin–orbit coupling. They hold for this slab and coverage, and the slab's size wasn't varied for this case."], "reacting_bonds": {"site_and_mechanism": "In goes to a terminal F of the same Si atom", "bonds_to_form": ["C143–Si85", "In142–F133"], "bonds_to_break": ["In142–C143"], "bonds_free_to_break_or_stay": ["F133–Si85"]}, "outcome": "One saddle was found on the path.", "values": [{"quantity": "barrier", "definition": "The energy of the saddle less that of the path's start.", "eV": {"r²SCAN+rVV10": 1.76, "CCSD(T) on a cluster": 1.88, "HSE06-D3(BJ)": 1.87, "rev-vdW-DF2": 1.76, "RPBE": 2.25, "ωB97M-V": 1.83, "r²SCAN+rVV10 on a finer k-mesh": 1.76}, "agreement": "The slab's 4 methods with dispersion span 0.11 eV, or 6% of r²SCAN+rVV10's value.", "zero_point_term_to_add_eV": {"r²SCAN+rVV10": 0.04}}, {"quantity": "saddle's energy from the gas", "definition": "The energy of the saddle less that of the reactants apart. It's negative where the saddle lies below the gas's level.", "eV": {"r²SCAN+rVV10": 1.17, "CCSD(T) on a cluster": 1.29, "HSE06-D3(BJ)": 1.23, "rev-vdW-DF2": 1.3, "RPBE": 2.45, "ωB97M-V": 1.23, "r²SCAN+rVV10 on a finer k-mesh": 1.17}, "agreement": "The slab's 4 methods with dispersion agree on the sign, and span 0.13 eV, or 11% of r²SCAN+rVV10's value. RPBE, without dispersion, has the same sign as r²SCAN+rVV10.", "zero_point_term_to_add_eV": {"r²SCAN+rVV10": 0.08}}, {"quantity": "reverse barrier", "definition": "The energy of the saddle less that of the path's end.", "eV": {"r²SCAN+rVV10": 1.59, "CCSD(T) on a cluster": 1.59, "HSE06-D3(BJ)": 1.66, "rev-vdW-DF2": 1.65, "RPBE": 1.9, "ωB97M-V": 1.59, "r²SCAN+rVV10 on a finer k-mesh": 1.59}, "agreement": "The slab's 4 methods with dispersion span 0.07 eV, or 4% of r²SCAN+rVV10's value.", "zero_point_term_to_add_eV": {"r²SCAN+rVV10": -0.01}}, {"quantity": "largest rise", "definition": "Each method's own largest rise from one state to a later one, between the reactants and the products, among the states that it calculated. In r²SCAN+rVV10 it's from the path's start to the saddle.", "eV": {"r²SCAN+rVV10": 1.76, "CCSD(T) on a cluster": 1.88, "HSE06-D3(BJ)": 1.87, "rev-vdW-DF2": 1.76, "RPBE": 2.45, "ωB97M-V": 1.83, "r²SCAN+rVV10 on a finer k-mesh": 1.76}, "agreement": "The slab's 4 methods with dispersion span 0.11 eV, or 6% of r²SCAN+rVV10's value.", "zero_point_term_to_add_eV": {"r²SCAN+rVV10": 0.04}}, {"quantity": "adsorption energy", "definition": "The energy of the path's start less that of the reactants apart. It's negative where the gas binds. That state is a chemically bound adduct, with In142–F133 formed. Only places near the reacting sites were searched.", "eV": {"r²SCAN+rVV10": -0.58, "CCSD(T) on a cluster": -0.59, "HSE06-D3(BJ)": -0.64, "rev-vdW-DF2": -0.46, "RPBE": 0.2, "ωB97M-V": -0.6, "r²SCAN+rVV10 on a finer k-mesh": -0.59}, "agreement": "The slab's 4 methods with dispersion agree on the sign, and span 0.18 eV, or 31% of r²SCAN+rVV10's value. RPBE, without dispersion, has the opposite sign to r²SCAN+rVV10.", "zero_point_term_to_add_eV": {"r²SCAN+rVV10": 0.04}}, {"quantity": "reaction energy", "definition": "The energy of the products apart less that of the reactants apart. It's negative where the step releases energy. The surface after was relaxed from this path's end, and may not be in its lowest form.", "eV": {"r²SCAN+rVV10": 0.41, "CCSD(T) on a cluster": 0.48, "HSE06-D3(BJ)": 0.37, "rev-vdW-DF2": 0.3, "RPBE": 0.44, "ωB97M-V": 0.43, "r²SCAN+rVV10 on a finer k-mesh": 0.41}, "agreement": "The slab's 4 methods with dispersion agree on the sign, and span 0.13 eV, or 32% of r²SCAN+rVV10's value. RPBE, without dispersion, has the same sign as r²SCAN+rVV10.", "zero_point_term_to_add_eV": {"r²SCAN+rVV10": 0.04}}, {"quantity": "reaction energy before anything leaves", "definition": "The energy of the path's end less that of the reactants apart.", "eV": {"r²SCAN+rVV10": -0.42, "CCSD(T) on a cluster": -0.3, "HSE06-D3(BJ)": -0.43, "rev-vdW-DF2": -0.35, "RPBE": 0.56, "ωB97M-V": -0.36, "r²SCAN+rVV10 on a finer k-mesh": -0.42}, "agreement": "The slab's 4 methods with dispersion agree on the sign, and span 0.08 eV, or 19% of r²SCAN+rVV10's value. RPBE, without dispersion, has the opposite sign to r²SCAN+rVV10.", "zero_point_term_to_add_eV": {"r²SCAN+rVV10": 0.08}}, {"quantity": "desorption energy of what leaves", "definition": "The energy of the products apart less that of the path's end. It includes the surface's relaxation afterwards, and no barrier to it was searched for.", "eV": {"r²SCAN+rVV10": 0.83, "CCSD(T) on a cluster": 0.78, "HSE06-D3(BJ)": 0.8, "rev-vdW-DF2": 0.66, "RPBE": -0.12, "ωB97M-V": 0.78, "r²SCAN+rVV10 on a finer k-mesh": 0.83}, "agreement": "The slab's 4 methods with dispersion agree on the sign, and span 0.17 eV, or 20% of r²SCAN+rVV10's value. RPBE, without dispersion, has the opposite sign to r²SCAN+rVV10.", "zero_point_term_to_add_eV": {"r²SCAN+rVV10": -0.04}}], "rate_constants": {"about": "log₁₀ of rates in s⁻¹ over one saddle at one site, by harmonic transition-state theory. Each takes its method's energies, and r²SCAN+rVV10's quantum vibrations of the atoms that the zero-point terms cover, with those under 50 cm⁻¹ raised to that. The spread is that of the methods with dispersion. It isn't the whole error, since tunnelling, other paths, anharmonic motion and the other atoms' entropy are left out. None is given where a barrier is too low for the theory, or from a molecule that the method binds by under 3kT. They haven't been checked against measurements, and aren't rates of growth or etching.", "tables": [{"of": "From the gas over the saddle. It's for a free site and an ideal gas at 1 Torr, and holds while adsorbed molecules mostly desorb again. None is given where they would mostly fill the site.", "rates": [{"celsius": 150, "log10_per_second": {"r²SCAN+rVV10": -16.4, "CCSD(T) on a cluster": -17.7, "HSE06-D3(BJ)": -17.0, "rev-vdW-DF2": -17.8, "RPBE": -31.6, "ωB97M-V": -17.1}, "spread_in_decades": 1.4}, {"celsius": 250, "log10_per_second": {"r²SCAN+rVV10": -13.5, "CCSD(T) on a cluster": -14.6, "HSE06-D3(BJ)": -14.0, "rev-vdW-DF2": -14.7, "RPBE": -25.8, "ωB97M-V": -14.1}, "spread_in_decades": 1.2}, {"celsius": 350, "log10_per_second": {"r²SCAN+rVV10": -11.5, "CCSD(T) on a cluster": -12.4, "HSE06-D3(BJ)": -11.9, "rev-vdW-DF2": -12.5, "RPBE": -21.9, "ωB97M-V": -12.0}, "spread_in_decades": 1.0}]}, {"of": "From the path's start over the saddle. The molecule can desorb instead, so this doesn't rank gases by how readily they react.", "rates": [{"celsius": 150, "log10_per_second": {"r²SCAN+rVV10": -10.1, "CCSD(T) on a cluster": -11.5, "HSE06-D3(BJ)": -11.5, "rev-vdW-DF2": -10.1, "RPBE": null, "ωB97M-V": -11.0}, "spread_in_decades": 1.4}, {"celsius": 250, "log10_per_second": {"r²SCAN+rVV10": -6.1, "CCSD(T) on a cluster": -7.2, "HSE06-D3(BJ)": -7.2, "rev-vdW-DF2": -6.1, "RPBE": null, "ωB97M-V": -6.8}, "spread_in_decades": 1.1}, {"celsius": 350, "log10_per_second": {"r²SCAN+rVV10": -3.4, "CCSD(T) on a cluster": -4.3, "HSE06-D3(BJ)": -4.3, "rev-vdW-DF2": -3.3, "RPBE": null, "ωB97M-V": -4.0}, "spread_in_decades": 1.0}]}, {"of": "Backwards from the path's end over the saddle. The molecule can desorb instead, so this doesn't rank gases by how readily they react.", "rates": [{"celsius": 150, "log10_per_second": {"r²SCAN+rVV10": -7.6, "CCSD(T) on a cluster": -7.6, "HSE06-D3(BJ)": -8.4, "rev-vdW-DF2": -8.3, "RPBE": null, "ωB97M-V": -7.6}, "spread_in_decades": 0.8}, {"celsius": 250, "log10_per_second": {"r²SCAN+rVV10": -4.1, "CCSD(T) on a cluster": -4.0, "HSE06-D3(BJ)": -4.7, "rev-vdW-DF2": -4.6, "RPBE": null, "ωB97M-V": -4.0}, "spread_in_decades": 0.7}, {"celsius": 350, "log10_per_second": {"r²SCAN+rVV10": -1.6, "CCSD(T) on a cluster": -1.6, "HSE06-D3(BJ)": -2.2, "rev-vdW-DF2": -2.1, "RPBE": null, "ωB97M-V": -1.6}, "spread_in_decades": 0.6}]}]}, "notes": ["The bond In142–F133 is already made at the path's start, so the reagent is chemically bound there, and any barrier to that bond's forming is unknown."], "states": {"about": "All of these are r²SCAN+rVV10's, unless a key names another method. An atom's number is its place in the cell, and a bonded neighbour is any atom within about 1.3 times the sum of the covalent radii, which at a saddle can be a mere contact. Energies count from the surface before the step, with any arriving gas far away. An imaginary wavenumber is from DFT's curvature along a direction that the optimiser's model gave, so its size is a lower limit. Stiff vibrations are the harmonic ones above 1300 cm⁻¹, of the atoms around the reacting bonds alone. A slab's gap and edges are those of the whole thin slab at its k-points, surface states and underside included, so they aren't the material's own. Where a molecule has no bound empty level, its LUMO is a state of its box. The dipole is the whole cell's, and is positive where its positive end is on top.", "in_order": [{"state": "the surface before the step", "is": "a minimum", "lengths_Å": {"F133–Si85": 1.59}, "stiff_vibrations_per_cm": [3558], "bonded_neighbours_Å": {"Si85": "F133 1.59, N99 1.69, N94 1.71, N79 1.72", "F133": "Si85 1.59"}, "bader_charges_e": {"Si85": 3.27, "F133": -0.88}, "gap_eV": {"r²SCAN+rVV10": 4.66, "HSE06-D3(BJ)": 5.05}, "band_edges_from_the_vacuum_eV": {"r²SCAN+rVV10": {"highest_filled": -6.26, "lowest_empty": -1.6}, "HSE06-D3(BJ)": {"highest_filled": -6.92, "lowest_empty": -1.87}}, "dipole_e_Å": -0.94}, {"state": "the arriving gas", "is": "a molecule of InC₃H₉", "lengths_Å": {"In142–C143": 2.17}, "bonded_neighbours_Å": {"In142": "C143 2.17, C147 2.17, C151 2.17", "C143": "H144 1.09, H145 1.09, H146 1.09, In142 2.17"}, "bader_charges_e": {"In142": 1.23, "C143": -0.38}, "homo_lumo_gap_eV": {"r²SCAN+rVV10": 4.75, "HSE06-D3(BJ)": 5.39}}, {"state": "the path's start", "is": "a minimum", "energy_eV": -0.58, "lengths_Å": {"C143–Si85": 3.99, "In142–F133": 2.48, "In142–C143": 2.17, "F133–Si85": 1.61}, "bonded_neighbours_Å": {"Si85": "F133 1.61, N99 1.69, N94 1.71, N79 1.71", "F133": "Si85 1.61, In142 2.48", "In142": "C143 2.17, C147 2.17, C151 2.17, F133 2.48", "C143": "H146 1.09, H145 1.09, H144 1.09, In142 2.17"}, "bader_charges_e": {"Si85": 3.27, "F133": -0.9, "In142": 1.28, "C143": -0.39, "sum over the atoms from the gas": 0.02}, "gap_eV": {"r²SCAN+rVV10": 4.25, "HSE06-D3(BJ)": 4.51}, "dipole_e_Å": -1.03}, {"state": "the saddle", "is": "a saddle", "energy_eV": 1.17, "lengths_Å": {"C143–Si85": 2.22, "In142–F133": 2.2, "In142–C143": 2.45, "F133–Si85": 1.73}, "angles_deg": {"In142–C143–Si85": 91, "F133–Si85–C143": 84, "C143–In142–F133": 70, "Si85–F133–In142": 115}, "imaginary_wavenumber_per_cm": 165, "bonded_neighbours_Å": {"Si85": "N99 1.72, N94 1.75, N79 1.85, F133 1.73, C143 2.22", "F133": "Si85 1.73, In142 2.20", "In142": "C151 2.13, C147 2.13, C143 2.45, H146 2.15, F133 2.20", "C143": "H144 1.09, H145 1.09, H146 1.12, Si85 2.22, In142 2.45"}, "bader_charges_e": {"Si85": 3.18, "F133": -0.89, "In142": 1.38, "C143": -0.61}, "gap_eV": {"r²SCAN+rVV10": 4.24, "HSE06-D3(BJ)": 4.93}, "dipole_e_Å": -0.13, "other_bonds_since_the_reactants": "In142–H146 formed"}, {"state": "the path's end", "is": "a minimum", "energy_eV": -0.42, "lengths_Å": {"C143–Si85": 1.86, "In142–F133": 2.04, "In142–C143": 3.09, "F133–Si85": 4.23}, "bonded_neighbours_Å": {"Si85": "N99 1.70, N94 1.74, N79 1.74, C143 1.86", "F133": "In142 2.04", "In142": "F133 2.04, C151 2.13, C147 2.13", "C143": "H145 1.09, H146 1.09, H144 1.09, Si85 1.86"}, "bader_charges_e": {"Si85": 3.16, "F133": -0.78, "In142": 1.39, "C143": -0.77}, "gap_eV": {"r²SCAN+rVV10": 4.14, "HSE06-D3(BJ)": 4.88}, "dipole_e_Å": -0.14}, {"state": "the surface after the step", "is": "a minimum", "lengths_Å": {"C143–Si85": 1.86}, "stiff_vibrations_per_cm": [1455, 1463, 3024, 3097, 3133, 3563], "bonded_neighbours_Å": {"Si85": "N99 1.71, N94 1.74, N79 1.75, C143 1.86", "C143": "H145 1.09, H146 1.09, H144 1.09, Si85 1.86"}, "bader_charges_e": {"Si85": 3.15, "C143": -0.76}, "gap_eV": {"r²SCAN+rVV10": 4.66, "HSE06-D3(BJ)": 5.05}, "band_edges_from_the_vacuum_eV": {"r²SCAN+rVV10": {"highest_filled": -6.04, "lowest_empty": -1.39}, "HSE06-D3(BJ)": {"highest_filled": -6.69, "lowest_empty": -1.65}}, "dipole_e_Å": -0.76}, {"state": "the leaving gas", "is": "a molecule of InC₂H₆F", "lengths_Å": {"In142–F133": 1.99}, "bonded_neighbours_Å": {"F133": "In142 1.99", "In142": "F133 1.99, C151 2.13, C147 2.13"}, "bader_charges_e": {"F133": -0.77, "In142": 1.41}, "homo_lumo_gap_eV": {"r²SCAN+rVV10": 5.31, "HSE06-D3(BJ)": 6.0}}]}, "structures": {"about": "Positions in Å of the reacting groups and the atoms that hold them, with the vacuum along +z. The minima and saddles are r²SCAN+rVV10's. The slab is periodic in its plane, so two bonded atoms may be printed a cell apart.", "the path's start": "N79 2.00 1.40 11.53; Si85 1.55 2.23 12.95; N94 2.19 3.80 13.14; N99 -0.14 2.35 12.95; F133 2.07 1.38 14.21; In142 2.17 1.32 16.69; C143 0.27 2.38 16.73; H144 0.36 3.33 16.19; H145 -0.51 1.78 16.27; H146 -0.04 2.62 17.75; C147 4.06 2.39 16.75; H148 4.37 2.54 17.79; H149 4.85 1.82 16.26; H150 3.98 3.37 16.29; C151 2.21 -0.86 16.67; H152 3.11 -1.23 16.18; H153 2.22 -1.25 17.69; H154 1.33 -1.26 16.17", "the saddle": "N79 1.94 1.41 11.62; Si85 1.53 2.17 13.25; N94 2.22 3.77 13.19; N99 -0.16 2.34 12.92; F133 2.80 1.20 13.92; In142 2.82 1.08 16.11; C143 0.81 2.25 15.34; H144 0.35 3.23 15.20; H145 0.01 1.51 15.49; H146 1.19 2.46 16.37; C147 4.32 2.51 16.59; H148 4.40 2.62 17.67; H149 5.28 2.19 16.20; H150 4.06 3.48 16.15; C151 2.05 -0.87 16.48; H152 2.75 -1.63 16.12; H153 1.90 -1.02 17.54; H154 1.10 -0.99 15.95", "the path's end": "N79 1.97 1.38 11.57; Si85 1.51 2.19 13.04; N94 2.20 3.79 13.12; N99 -0.18 2.41 12.93; F133 4.56 -0.17 14.76; In142 3.80 0.01 16.65; C143 1.86 1.38 14.68; H144 1.66 2.13 15.44; H145 1.25 0.49 14.83; H146 2.92 1.11 14.68; C147 4.74 1.81 17.29; H148 4.78 1.91 18.37; H149 5.75 1.81 16.87; H150 4.19 2.65 16.87; C151 2.63 -1.74 16.93; H152 3.24 -2.60 16.63; H153 2.31 -1.86 17.97; H154 1.76 -1.68 16.29"}, "notes_on_the_results": {"doubts": ["The crystal's own narrow channels run straight through the slab, to its held back. Its lowest empty level lies at its back."]}, "run_times": ["search for a molecule's low forms with the learned potential OrbMol-v2, 2 runs (10 to 13 atoms): 16 to 18 s each on 8 vCPUs (AMD EPYC).", "search for the step's paths with the learned potential PET-MAD and D3(BJ) (154 atoms): 5,937 s on 16 vCPUs (AMD EPYC).", "r²SCAN+rVV10 relaxation, with the learned potential PET-MAD choosing the steps, 8 runs (141 to 154 atoms): 73 to 141 s each on 16 vCPUs (AMD EPYC, AMD EPYC 9755, Intel Xeon, Intel Xeon 6975P-C).", "r²SCAN+rVV10 single point, with a search for lower electronic states, 14 runs (141 to 154 atoms): 61 to 240 s each on 16 vCPUs (AMD EPYC, Intel Xeon, Intel Xeon 6975P-C).", "r²SCAN+rVV10 relaxation of a molecule in the DFT code, with the learned potential PET-MAD choosing the steps, 3 runs (10 to 13 atoms): 26 to 37 s each on 8 vCPUs (AMD EPYC).", "r²SCAN+rVV10 single point of a molecule in the DFT code, with a search for lower electronic states, 9 runs (10 to 13 atoms): 26 to 108 s each on 8 vCPUs (AMD EPYC, Intel Xeon).", "r²SCAN+rVV10 search for saddles and their ends in the DFT code, with the learned potential PET-MAD choosing the steps (154 atoms): 500 s on 16 vCPUs (AMD EPYC).", "rev-vdW-DF2 single point of a molecule in the DFT code, with a search for lower electronic states, 4 runs (10 to 13 atoms): 19 to 43 s each on 8 vCPUs (AMD EPYC).", "RPBE single point of a molecule in the DFT code, with a search for lower electronic states, 4 runs (10 to 13 atoms): 10 to 28 s each on 8 vCPUs (AMD EPYC).", "HSE06-D3(BJ) single point of a molecule in the DFT code, with a search for lower electronic states, 3 runs (10 to 13 atoms): 25 to 63 s each on 8 vCPUs (AMD EPYC).", "ωB97M-V single point of a molecule in the DFT code, with a search for lower electronic states, 2 runs (10 to 13 atoms): 60 to 87 s each on 8 vCPUs (AMD EPYC).", "rev-vdW-DF2 single point, with a search for lower electronic states, 3 runs (141 to 144 atoms): 35 to 67 s each on 16 vCPUs (AMD EPYC).", "RPBE single point, with a search for lower electronic states, 3 runs (141 to 144 atoms): 34 to 44 s each on 16 vCPUs (AMD EPYC).", "HSE06-D3(BJ) single point, with a search for lower electronic states, 3 runs (141 to 144 atoms): 12 to 18 s each on one H200.", "ωB97M-V single point, with a search for lower electronic states, 3 runs (141 to 144 atoms): 25 to 32 s each on one H200.", "rev-vdW-DF2 single points on 4 structures in the DFT code, with a search for lower electronic states (154 atoms): 220 s on 16 vCPUs (AMD EPYC).", "RPBE single points on 4 structures in the DFT code, with a search for lower electronic states (154 atoms): 185 s on 16 vCPUs (Intel Xeon).", "HSE06-D3(BJ) single points on 4 structures in the DFT code, with a search for lower electronic states (154 atoms): 75 s on one H100.", "ωB97M-V single points on 4 structures in the DFT code, with a search for lower electronic states (154 atoms): 130 s on one H100.", "r²SCAN+rVV10 single points on 4 structures in the DFT code, with a search for lower electronic states (154 atoms): 1,302 s on 16 vCPUs (Intel Xeon Platinum 8488C).", "r²SCAN+rVV10 force constants by finite differences in the DFT code, 5 runs (141 to 154 atoms): 464 to 1,592 s each on 16 vCPUs (AMD EPYC, Intel Xeon, Intel Xeon 6975P-C).", "r²SCAN+rVV10 force constants by finite differences in the DFT code, 2 runs (10 to 13 atoms): 319 to 560 s each on 8 vCPUs (AMD EPYC).", "search for bound states with the learned potential PET-MAD and D3(BJ) (154 atoms): 474 s on 16 vCPUs (Intel Xeon).", "search for low forms with the learned potential PET-MAD and D3(BJ) (144 atoms): 2,230 s on 16 vCPUs (AMD EPYC).", "r²SCAN+rVV10 relaxation of a molecule in the DFT code, with the learned potential OrbMol-v2 choosing the steps, 2 runs (10 to 13 atoms): 21 to 29 s each on 16 vCPUs (AMD EPYC).", "HSE06-D3(BJ) single point of a molecule in the DFT code, with a search for lower electronic states (13 atoms): 15 s on one H200.", "ωB97M-V single point of a molecule in the DFT code, with a search for lower electronic states, 2 runs (10 to 13 atoms): 16 to 29 s each on one H200.", "a run of the DFT code that needed more memory (10 atoms): 86 s on 8 vCPUs (AMD EPYC).", "single points of a molecule or a capped cluster in HSE06-D3(BJ), ωB97M-V, r²SCAN+rVV10, in a triple-zeta basis, in the DFT code, 7 runs (10 to 24 atoms): 10 to 41 s each on 8 vCPUs (AMD EPYC, AMD EPYC 9755, Intel Xeon).", "CCSD(T) of a molecule or a capped cluster in a triple-zeta basis, with MP2 in a quadruple-zeta one, in the DFT code, 4 runs (10 to 14 atoms): 28 to 64 s each on 8 vCPUs (AMD EPYC).", "CCSD(T) of a molecule or a capped cluster in a triple-zeta basis, with MP2 in a quadruple-zeta one, in the DFT code, 3 runs (24 atoms): 53 to 111 s each on 32 vCPUs (AMD EPYC)."]}